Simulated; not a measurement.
{"formula": "K3ScOs2O9", "space_group": "P-3m1", "property": "electric field gradients and quadrupole couplings", "method": {"name": "r²SCAN", "program": "dft", "known_error": "In our tests on 74 crystals, none a known magnet or with a U, 83 quadrupole couplings lay typically 10% from the measured ones, but small ones can be far off, and in four salts with nearly degenerate d orbitals Fe's Mössbauer splittings were mostly 1.6 to 3 times too large."}, "notes": ["Spin–orbit coupling is left out, which can move the gradients at and beside Os. In our tests it moved some heavy elements' by next to nothing, and Bi's in Bi₂Se₃ by over half.", "The gradients are those of the magnetic state, whose order, uneven filling of the orbitals or slight distortion can give a site a gradient or an asymmetry that the structure's symmetry forbids.", "The remaining notes are on the crystal's structure and ground state.", "Without a U, r²SCAN can turn an insulating oxide or halide with moments into a metal.", "r²SCAN can give a metal moments that are too large, or that the real one lacks, and can choose the wrong order."], "caution": "Some of these results are doubtful; see the notes after them.", "structure": {"cell": {"a": 5.567, "c": 6.851}, "sites": [["K", "1a", 0, 0, 0], ["K", "2d", "1/3", "2/3", 0.3387], ["Sc", "1b", 0, 0, 0.5], ["Os", "2d", "1/3", "2/3", 0.8387], ["O", "3e", 0.5, 0, 0], ["O", "6i", 0.1746, 0.8254, 0.6812]], "relaxed_in": "r²SCAN", "starting_structure": "a calculated one from the Alexandria database"}, "values": {"sites": null}, "ground_state": {"method": "r²SCAN", "program": "dft", "energy_above_hull_meV_per_atom": 0, "magnetic_order": "antiferromagnetic", "kind_of_order_is_decided_in_this_method": false}, "notes_on_the_results": {"notes": ["The gradients are for atoms at rest. Vzz is the tensor's principal value of largest size, in 10²¹ V/m², and η its asymmetry. C_Q is the size of eQVzz/h, for ¹⁸⁹Os, which has spin 3/2 and Q = +860 mb (Stone, IAEA, INDC(NDS)-0833, 2021). A site's number counts its element's sites in the structure's order. None is given as a value, since a gradient at Os didn't settle.", "The gradient at Os didn't settle, since its Vzz of about −0.97 changes by 0.40 on a coarser mesh of k-points.", "Vzz at other sites: K1 −0.95, K2 +0.49, Sc −0.80, O1 +6.86, O2 +6.40.", "At another element's site that isn't called unsure, a coarser mesh of k-points may change the gradient by up to a quarter, or by 0.04 × 10²¹ V/m² where it is small.", "The remaining notes are on the crystal's structure and ground state.", "The magnetic order is undecided, since the lowest states are too close to rank with confidence.", "The moments vanish in a run with spin–orbit coupling, so the magnetic order that is given may exist only without it."]}, "run_times": {"this_property": ["r²SCAN single point with electric field gradients, 2 runs (30 atoms, spin-polarised, 800 eV cutoff): 30 s (144 k-points) and 40 s (243 k-points) on 16 vCPUs (AMD EPYC)."]}}